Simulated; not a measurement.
{"formula": "Ti2Co2In", "space_group": "Immm", "property": "Bader charges", "method": {"name": "r²SCAN, with Bader's analysis of the density", "program": "our DFT code", "known_error": "In our tests on over 100 crystals, our DFT code's and VASP's mean charges of an element differed by 0.01 e in the median, and by about 0.3 e at most, in perchlorates, where our DFT code's match a calculation with all the electrons."}, "notes": ["A Bader charge is not an oxidation state: in a salt it's usually smaller, and in an alloy it also counts how the atoms share the space.", "Our own script averages the atoms' charges, and gives any maximum of the density on a bond between two like atoms of a non-metal or metalloid to those atoms.", "Electrons between the atoms, as in an electride, count as an atom's unless the density has a maximum there.", "The remaining notes are on the crystal's structure and ground state.", "r²SCAN puts the magnetic metals Cr, Fe and Co too low in energy beside many of their compounds, so one that has been made can seem unstable, most of all where that element is among its competing phases.", "r²SCAN can give a metal moments that are too large, or that the real one lacks, and can choose the wrong order."], "caution": "The crystal's structure or ground state is in some doubt; see the notes after the results.", "structure": {"cell": {"a": 4.314, "b": 5.165, "c": 6.762}, "sites": [["Ti", "4i", 0, 0, 0.2911], ["Co", "4g", 0, 0.2896, 0], ["In", "2b", 0, 0.5, 0.5]], "relaxed_in": "r²SCAN", "starting_structure": "a guess, made by putting other elements into a structure that a learned potential had relaxed, and scaling its cell"}, "values": {"mean_charges_e": {"Ti": 1.26, "Co": -1.09, "In": -0.35}, "mean_basin_volumes_Å3": {"Ti": 11.1, "Co": 16.8, "In": 19.6}}, "ground_state": {"method": "r²SCAN", "program": "our DFT code", "energy_above_hull_meV_per_atom": 202, "magnetic_order": "antiferromagnetic"}, "notes_on_the_results": {"notes": ["The remaining notes are on the crystal's structure and ground state.", "Another structure of this formula, one built by analogy with a form of Ti₂Ni₂In, in space group P4/mbm, lies 107 meV per atom below the crystal."]}, "run_times": {"this_property": ["Our DFT code, r²SCAN single point with Bader charges (10 atoms, 560 k-points, spin-polarised): 31 s on 16 vCPUs (Intel Xeon)."]}}